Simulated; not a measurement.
{"formula": "K3NpSn2S6", "space_group": "C2/m", "property": "magnetic ground state among collinear orders", "method": {"name": "r²SCAN+rVV10", "program": "dft", "known_error": "On compounds of Ce, Yb and the actinides in our tests, it told rightly whether a magnet has a net moment or is an antiferromagnet in 29 of 41, and gave moments to 30 of 43 that have no magnetic order."}, "notes": ["The moments are spins alone, and a site's is that within a sphere whose radius is about 0.4 of its atom's shortest bond.", "A label such as S1 counts that element's sites, in the structure's order.", "The values with spin–orbit coupling rest on a further run, with no atom moved and the spins started along c. All the others leave it out. A small change in an actinide's spin doesn't show that the coupling matters little.", "A partly filled 5f shell has several states in r²SCAN, and a calculation can end in one that is up to 0.1 eV per atom above the lowest, with another gap and another ranking of the magnetic orders.", "The moments on neptunium are the spins alone, without the orbital moment, which opposes the spin and is usually as large or larger. The real moments on neptunium, and their order, may be quite different, or they may vanish.", "r²SCAN+rVV10 can give a metal moments that are too large, or that the real one lacks, and can choose the wrong order."], "caution": "Some of these results are doubtful; see the notes after them.", "values": {"magnetic_order": "antiferromagnetic", "kind_of_order_is_decided_in_this_method": true, "net_moment_μB_per_formula_unit": 0.0, "site_moments_μB": {"Np": [2.94, -2.94], "S1": [0.06, -0.06], "S2": [0.05, -0.05]}, "with_spin_orbit": {"sizes_of_spin_moments_μB": {"Np": 2.76}}, "without_it_on_the_same_k_points": {"sizes_of_spin_moments_μB": {"Np": 2.94}}, "list_of_orders": [{"order": "the ground state's order (spins opposed in 2/3 of the Np–Np pairs at 7.11 Å and all at 7.54 Å)", "energy_meV_per_magnetic_atom": -282}, {"order": "spins opposed in 2/3 of the Np–Np pairs at 7.11 Å and none at 7.54 Å", "energy_meV_per_magnetic_atom": -12.9}, {"order": "parallel spins", "energy_meV_per_magnetic_atom": 0}, {"order": "spins opposed in none of the Np–Np pairs at 7.11 Å and all at 7.54 Å", "energy_meV_per_magnetic_atom": 0.1}]}, "structure": {"cell": {"a": 7.116, "b": 12.325, "c": 7.526, "beta": 108.33}, "sites": [["K", "2a", 0, 0, 0], ["K", "4g", 0, 0.3277, 0], ["Np", "2d", 0, 0.5, 0.5], ["Sn", "4h", 0, 0.1659, 0.5], ["S", "4i", 0.2478, 0, 0.704], ["S", "8j", 0.2277, 0.3397, 0.7026]], "relaxed_in": "r²SCAN+rVV10", "starting_structure": "a calculated one from the Alexandria database"}, "ground_state": {"method": "r²SCAN+rVV10", "program": "dft", "energy_above_hull_meV_per_atom": 33}, "notes_on_the_results": {"notes": ["By their coarse meshes of k-points, the list's energies can be several meV off.", "Spins are opposed in 2/3 of the Np–Np pairs at 7.12 Å and in all at 7.53 Å. The spins form alternating (1 1 −1) layers, 5.3 Å apart. With its spins parallel, the net moment is 2.56 μB per formula unit, which counts the spin outside the spheres too.", "This is the lowest state found from seven collinear starts. The list's distances and energies, per Np, are from rougher runs with fewer k-points, on the structure relaxed from parallel spins. With the two compared states relaxed and with the full k-points, this state lies 9.6 meV per Np below parallel spins. The list leaves out further states, from −12.3 up.", "The list's differences are far larger than the final runs', so its states probably have other fillings of the orbitals, and those differences aren't couplings of the spins.", "The ground state's Fermi level lies about 0.5 eV below a gap of about 0.5 eV, with 2 holes between them for every 24 atoms. r²SCAN puts the filled 5f levels of neptunium too high and the empty ones too low, which can close a gap."]}}